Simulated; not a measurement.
{"formula": "HfO2", "space_group": "Pbca", "property": "point defect", "of": {"defect": "S on O's site", "site": ["O", "8c", 0.1275, 0.7102, 0.3742]}, "method": {"name": "DD-RSH-CAM supercell at one k-point, with the atoms relaxed from where r²SCAN left them after a search in PBEsol, and corrected for its size, with r²SCAN's changes of energy in a larger supercell of 192 atoms", "program": "VASP 6.6.1, with our DFT code for the band gap and the permittivities, and pydefect 0.10.1 for the correction", "known_error": "This sort of defect wasn't checked systematically, but donors' levels deeper than 0.1 eV were 0.4 eV from measured ones on average, and anion vacancies' 0.2 eV; those tests had no larger supercell and no relaxation in the hybrid."}, "notes": ["No charge more positive than +4 was calculated, though it may reach one, so a level may be missing. An electron that might trap itself beside it wasn't sought. Only the nearest neighbours are listed, so longer bonds may be left out. An element's sites are numbered in the order in which the structure lists them.", "The remaining notes are on the crystal's structure and ground state.", "The measured crystal that matches it was made under high pressure, and may be only metastable at normal pressure.", "A real form can lie above another if it is made at high pressure or temperature. DFT can also misrank two forms, as r²SCAN puts rutile above anatase, and hcp Co above bcc.", "The gap in r²SCAN is typically 20 to 30% too narrow, by our tests."], "caution": "Some of these results are doubtful; see the notes after them.", "structure": {"cell": {"a": 5.063, "b": 10.012, "c": 5.23}, "sites": [["Hf", "8c", 0.2453, 0.1155, 0.0351], ["O", "8c", 0.0023, 0.0229, 0.7385], ["O", "8c", 0.1275, 0.7102, 0.3742]], "relaxed_in": "r²SCAN", "starting_structure": "a measured one from the Crystallography Open Database"}, "values": {"host_band_gap_eV": 7.0, "stable_charges": [4, 2, 0], "further_charges_may_be_stable": true, "transition_levels": [{"charges": "+4/+2", "above_valence_band_eV": 2.15, "below_conduction_band_eV": 4.85}, {"charges": "+2/0", "above_valence_band_eV": 2.72, "below_conduction_band_eV": 4.28}]}, "ground_state": {"method": "r²SCAN", "program": "our DFT code", "energy_above_hull_meV_per_atom": 15, "magnetic_order": "none"}, "notes_on_the_results": {"notes": ["Charges from +4 to −2 were calculated, in a supercell of 96 atoms whose images lie 10.5 Å apart. There, at one mean-value k-point, away from Γ, VASP relaxed 89 defect structures with PBEsol, and then, with r²SCAN, the best at each charge that the defect held. A relaxation stops, often at its first step in the second functional, once it is predicted to gain under 4 meV more in the first or 8 meV in the second, and that gain is counted. One that runs out of steps may have up to 50 meV left. The size correction (after Kumagai and Oba) uses a static permittivity of 19 to 23 by axis. Each of two sites of O had its own search through the charges. The numbers here are for the site O2, on which the defect costs least in r²SCAN, to within 0.1 eV, in mid-gap.", "VASP then relaxed the perfect cell and five of the defect's structures in DD-RSH-CAM, on the same lattice. The perfect cell's atoms moved by up to 0.04 Å, which gained 0.07 eV, and the defect's structures were given the same moves beforehand. The valence-band top is the perfect cell's highest level, moved by r²SCAN's step from its k-point to the true top, and the gap of 7.0 eV is DD-RSH-CAM's by our DFT code. These values leave out spin–orbit coupling, which hardly changes the ground state's gap. DD-RSH-CAM's share of exact exchange falls from 100% at short range to 21% at long range, which is the inverse of the crystal's electronic permittivity, and is half way between at 0.3 Å. Where a band edge is made of d levels whose shell isn't full, DD-RSH-CAM's gap can be far too wide: by 1 to 3 eV in the monoxides from MnO to NiO (Liu et al., 2020, J. Phys.: Condens. Matter 32, 015502). In our tests it is 0.7 eV too wide in TiO₂, whose shell is empty, and in LiCoO₂, whose cobalt has no moment, it is 6.5 eV where HSE06 gives 4.2.", "With r²SCAN, VASP also relaxed the states that are stable or nearly so in a larger supercell, of 192 atoms whose images lie 14.2 Å apart, and corrected them likewise. That changed their energies by +0.27 eV at +4, +0.09 eV at +3, +0.05 eV at +2, +0.05 eV at +1 and +0.02 eV at 0. DD-RSH-CAM wasn't run in that cell, and its energies at those charges are given the same changes. A still larger cell might move a level by up to as much again, either way.", "As the Fermi level rises through the gap, the defect's charge goes from +4 to +2, then 0. (+4/+2) lies 2.15 eV above the valence-band top and 4.85 eV below the conduction-band bottom. It takes more than one electron at once (negative U), and there the charge +3 lies 1.10 eV higher. (+2/0) lies 2.72 eV above the valence-band top and 4.28 eV below the conduction-band bottom. It takes more than one electron at once (negative U), and there the charge +1 lies 0.57 eV higher. No negative state was found to be stable in the gap.", "Counting from the valence-band top, the study from r²SCAN's energies, in HSE06's gap of 6.0 eV, has (+4/+2) at 1.27 eV; (+2/0) at 1.87 eV. That puts (+4/+2) 4.70 eV and (+2/0) 4.10 eV below HSE06's conduction-band bottom.", "At a charge of 0, it has 3 Hf at 2.35 to 2.46 Å and 5 O at 2.60 to 2.85 Å, where O had 3 Hf at 2.04 to 2.15 Å and 5 O at 2.51 to 2.97 Å, and lies 0.4 Å off the site. At a charge of +2, it has 1 O at 1.65 Å, where O had 3 Hf at 2.04 to 2.15 Å (of which 3 Hf are now 2.41 to 2.53 Å away), and lies 0.3 Å off the site, and one O atom has moved 0.9 Å towards the defect's site. At a charge of +4, it has 2 O at 1.55 Å, where O had 3 Hf at 2.04 to 2.15 Å (of which 3 Hf are now 2.42 to 3.67 Å away), and lies 1.3 Å off the site, and one Hf atom has moved 0.7 Å away from the defect's site.", "The defect's own relaxation in DD-RSH-CAM gained 0.11 eV at +4, 0.10 eV at +3, 0.05 eV at +2, 0.02 eV at +1 and 0.02 eV at 0.", "The levels on the other site are only for information, and are from r²SCAN's energies in the first supercell, counted from HSE06's valence-band top. On O1 it costs 0.81 eV more in mid-gap, and has (+4/0) at 1.83 eV.", "The remaining notes are on the crystal's structure and ground state.", "The crystal lies 15 meV per atom above another structure of this formula, a measured one (COD 1528988) in space group P2_1/c."]}, "run_times": {"this_property": ["Our DFT code, r²SCAN DFPT permittivity and Born charges with their ground state (24 atoms, 48 k-points, further k-points of its own for the field's response): 28 s on 16 vCPUs (AMD EPYC).", "Our DFT code, RPA@r²SCAN dielectric matrix at one q-point with its ground state (24 atoms, 4 k-points, 1,106 empty bands, 150 eV screening cutoff): 46 s on 16 vCPUs (AMD EPYC).", "Our DFT code, DD-RSH-CAM single point (24 atoms, 18 k-points): 65 s on 16 vCPUs (AMD EPYC).", "Our DFT code, DD-RSH-CAM's screened stand-in single point with band energies (24 atoms, 18 k-points, bands at 8 k-points): 2.7 min on 16 vCPUs (AMD EPYC).", "Our DFT code, r²SCAN single point (24 atoms, 48 k-points): 27 s on 4 vCPUs (AMD EPYC 7R43).", "Our DFT code, HSE06 single point with band energies (24 atoms, 18 k-points, bands at 8 k-points): 4.3 min on 16 vCPUs (Intel Xeon).", "Our DFT code, r²SCAN single point with band energies (24 atoms, 64 k-points, bands at 4 k-points): 20 s on 4 vCPUs (AMD EPYC).", "Our DFT code, r²SCAN DFPT Γ-point phonons, permittivity and Born charges with their ground state (24 atoms, 48 k-points, further k-points of its own for the field's response): 2.5 min on 4 vCPUs (AMD EPYC 9R05).", "pydefect, finite-size charge corrections, 112 runs: 2 to 6 s each on 4 vCPUs, summing to 5.4 min.", "Its runs, timed or not, include those on the perfect crystal, and the semilocal search for the defect's structures."]}}